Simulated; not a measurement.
{"step": "CH3C(CH2)CH3* → CH3C(CH2)CH2* + H*", "face": "Ru(10-15)", "about": "Part of a network of reactions for the thermal atomic layer deposition of Ru on itself. The slab was cut from the crystal at rev-vdW-DF2's lattice (a = 2.711, c = 4.276 Å), and is 7.2 Å thick, with its lowest 50% of atoms held. It has narrow (0001) terraces, between steps of both close-packed sorts. In rev-vdW-DF2's tests of this slab with Cl, CO and an adatom, a finer k-mesh than the energies' moved an energy of adsorption by up to 0.01 eV (0.6%), a wider cell (where the site was the same) by 0.01 eV (0.6%), and more held layers by 0.13 eV (7.0%), where the percentages are of those energies' mean size.", "method": "Plane-wave PAW DFT in our DFT code. rev-vdW-DF2 made the structures and vibrations, from starts that learned potentials proposed, and r²SCAN+rVV10, optB88-vdW and RPBE are single points on those structures. optB88-vdW is close kin to rev-vdW-DF2, so their agreement shows little, and RPBE has no dispersion, so it binds large fragments too weakly. A star marks what is adsorbed. Each fragment is alone in its cell on a clean face, where a film that grows is crowded and rough. Energies are electronic, with no zero-point energy unless they say so. The slab is Ru80, with its lowest 40 atoms held, in a cell of 1.35 nm² by 25 Å, with a dipole correction. Its k-mesh is 2×2 shifted for structures and 3×3 for energies, which are extrapolated from a Gaussian smearing of 0.2 eV. Each energy had a search for lower electronic states. rev-vdW-DF2's also tested for a magnet, and the other methods have spin only where it found one. Wavenumbers are with the slab held still, so by the reduced mass the stretch of a bond to one of its atoms is too low, by up to about half where that atom is much the lighter. Reactants and products are each at their lowest found, and apart, from runs that aren't among those timed here. Free molecules and solids were relaxed in rev-vdW-DF2 too, in cells and meshes of their own, and each method has one cutoff for them and the slab. Atoms count as bonded within 1.22 times the sum of their covalent radii plus 0.1 Å, and hollows of different stacking aren't told apart.", "search": "The learned potential PET-MAD began 18 scans and 40 guesses with the bonds half made, and refined the lowest, which it also tried at 24 other places. Another learned potential climbed from 32 copies of the lowest tops. DFT tried 3 of the lowest paths, and a lower one may exist. Moves between sites and conformers are taken to be faster than the step. One calculator jumped between all these structures, which is the likely cause of any warning on its trajectory's energy.", "known_errors": ["Against 15 barriers of small molecules on Ru, Rh, Ir and NiAl, derived from measurements (three are those of functionals that match molecular beams, one of them RPBE), the mean absolute error was 0.41 eV (46% of the mean size) in rev-vdW-DF2, 0.50 (55%) in r²SCAN+rVV10, 0.35 (39%) in optB88-vdW and 0.16 (18%) in RPBE. On average rev-vdW-DF2 put the 7 from the gas 0.56 eV (77%) too low, the 5 splittings on the surface 0.29 eV (31%) too low and the 3 recombinations 0.28 eV (22%) too high. In rev-vdW-DF2, 29 differences between them of over 0.2 eV (0.87 on average) were 58% off, and 86% had the right sign. So rev-vdW-DF2 missed our pass mark (0.2 eV and 25%, with differences under 50% off and 85% right in sign). RPBE met it. Trends between faces are barely tested. No measured case had a halogen, a precursor or a large ligand, or was on Mo or a silicide.", "A random 162 steps were searched again on PET-MAD alone, about three times as hard and from another seed. In rev-vdW-DF2 its top was over 0.1 eV lower (about 14% of a typical barrier) in 24, and that much higher in 11. Only 10 of the lower ones were converged saddles that lead to the products, and those were at most 0.5 eV lower.", "As a test of the program alone, VASP made r²SCAN+rVV10 single points on the same structures for 1099 steps of smaller fragments without spin. Its barriers differed from our DFT code's by a mean 0.004 eV (0.6% of their mean size), and by at most 0.03."], "outcome": "The top is a saddle that was converged on DFT's forces, with a negative curvature along its mode. DFT relaxations from its two sides gave the structures before and after it. Those could stop at 0.05 eV/Å, so either may be a shelf and no true minimum.", "top_above_the_reactants_eV": {"rev-vdW-DF2": 0.14, "r²SCAN+rVV10": 0.14, "optB88-vdW": 0.19, "RPBE": 0.16, "range": "0.05 eV, 32% of their mean size (0.05 eV without RPBE)"}, "top_above_the_free_molecule_eV": {"rev-vdW-DF2": -1.66, "r²SCAN+rVV10": -1.96, "optB88-vdW": -1.58, "RPBE": -0.54, "range": "1.42 eV, 99% of their mean size (0.38 eV without RPBE)", "signs": "agree"}, "reaction_energy_eV": {"rev-vdW-DF2": -0.61, "r²SCAN+rVV10": -0.71, "optB88-vdW": -0.54, "RPBE": -0.52, "range": "0.19 eV, 32% of their mean size (0.17 eV without RPBE)", "signs": "agree"}, "rates": {"about": "By transition-state theory, at kT/h over the highest in free energy of the top and the two sides, with no tunnelling, diffusion or count of equivalent paths. Where two fragments meet, a constant is per site, and is to be multiplied by both coverages. The adsorbate's atoms vibrate harmonically on a rigid slab, with imaginary modes and those under 50 cm⁻¹ raised to that, which understates the entropy of what is loosely bound.", "°C": [200, 300, 400], "forward": {"rev-vdW-DF2_zero_point_change_to_the_top_eV": -0.11, "rev-vdW-DF2_prefactor_over_the_top_at_300_°C_per_s": "3.7e+12", "log10_rate_constant_per_s": {"rev-vdW-DF2": [12.2, 12.3, 12.4], "r²SCAN+rVV10": [12.2, 12.3, 12.4], "optB88-vdW": [11.6, 11.8, 12.0], "RPBE": [12.0, 12.1, 12.2], "range": [0.6, 0.5, 0.4], "range_without_RPBE": [0.6, 0.5, 0.4]}}, "backward": {"rev-vdW-DF2_zero_point_change_to_the_top_eV": 0.02, "rev-vdW-DF2_prefactor_over_the_top_at_300_°C_per_s": "9.9e+12", "log10_rate_constant_per_s": {"rev-vdW-DF2": [4.8, 6.2, 7.3], "r²SCAN+rVV10": [3.7, 5.4, 6.5], "optB88-vdW": [5.0, 6.4, 7.4], "RPBE": [5.5, 6.9, 7.8], "range": [1.8, 1.5, 1.3], "range_without_RPBE": [1.3, 1.0, 0.9]}}, "from_the_gas": {"about": "Of an ideal gas that is trapped at every collision, and then either leaves or takes this step, on 15 sites a nm².", "collisions_per_site_and_s_at_10_Pa": [11000.0, 9800.0, 9000.0], "log10_chance_per_collision": {"rev-vdW-DF2": [0.0, 0.0, 0.0], "r²SCAN+rVV10": [0.0, 0.0, 0.0], "optB88-vdW": [0.0, 0.0, 0.0], "RPBE": [0.0, 0.0, -0.1], "range": [0.0, 0.0, 0.1], "range_without_RPBE": [0.0, 0.0, 0.0]}}}, "in_rev-vdW-DF2": {"apart": {"CH3C(CH2)CH3*": "C to 2 Ru; C to 1 Ru", "CH3C(CH2)CH2*": "C to 2 Ru (×2); C to 1 Ru", "H*": "H to 2 Ru"}, "along_the_path": {"before": {"eV_against_the_top_on_the_structures_mesh": -0.03, "parting_C9–H10_Å": 1.21, "bonded": "C to 1 Ru (×2); C to 2 Ru; H to 1 Ru"}, "top": {"eV_against_the_top_on_the_structures_mesh": 0.0, "parting_C9–H10_Å": 1.4, "bonded": "C to 1 Ru (×3); H to 1 Ru"}, "after": {"eV_against_the_top_on_the_structures_mesh": -0.46, "parting_C9–H10_Å": 2.41, "bonded": "C to 1 Ru (×3); H to 2 Ru"}}, "at_the_top": {"bonds_to_the_slab_Å": {"C1–Ru(s)": [2.11], "C4–Ru(s)": [2.35], "C9–Ru(s)": [2.26], "H10–Ru(s)": [1.75]}, "own_bonds_Å": {"C1–C4": 1.46, "C4–C5": 1.52, "C4–C9": 1.47, "C9–H10": 1.4}, "bader_charge_e": -0.21, "bader_charges_e": {"C1": -0.17, "C4": -0.1, "C5": 0.03, "C9": -0.12}, "work_function_eV": {"clean": 4.87, "with_it": 4.37}, "d_band_centre_of_the_bonded_atoms_when_clean_eV": -1.32, "largest_move_of_a_slab_atom_Å": 0.1, "wavenumbers_cm-1": "660i 60 74 113 172 211 319 363 384 395 455 601 620 785 883 906 958 993 1018 1088 1115 1259 1276 1355 1391 1408 1429 1437 1645 2904 2960 2973 2985 3020 3039 3049", "structure_Å": "C1 0.00 0.00 1.83; H2 -1.09 -0.12 1.80; H3 0.50 -0.77 2.44; C4 0.52 1.35 1.99; C5 1.84 1.52 2.71; H6 2.57 0.75 2.40; H7 1.68 1.43 3.79; H8 2.29 2.51 2.51; C9 -0.40 2.49 2.03; H10 -0.32 3.55 1.12; H11 -1.47 2.26 1.98; H12 -0.18 3.20 2.84; Ru(s) 0.81 -0.16 -0.11; Ru(s) 0.47 2.52 -0.05"}}, "notes": ["No barrier was sought between the gas and its adsorbed state."], "run_times": ["a search for a fragment's poses with the learned potential PET-MAD (92 atoms): 849 s on 16 vCPUs (Intel Xeon).", "a search for a step's saddles with the learned potential PET-MAD (92 atoms): 884 s on 16 vCPUs (AMD EPYC).", "rev-vdW-DF2 search for a saddle and its ends in our DFT code, with the learned potential PET-MAD choosing the steps (92 atoms): 2,288 s on 16 vCPUs (Intel Xeon).", "rev-vdW-DF2 relaxation of a slab in our DFT code (80 atoms): 45 s on 16 vCPUs (AMD EPYC).", "rev-vdW-DF2 single point on a slab in our DFT code, with a search for lower electronic states, 3 runs (80 to 92 atoms): 31 to 509 s each on 16 vCPUs (AMD EPYC).", "r²SCAN+rVV10 single point on a slab in our DFT code, with a search for lower electronic states, 2 runs (80 to 92 atoms): 170 to 269 s each on 16 vCPUs (AMD EPYC).", "optB88-vdW single point on a slab in our DFT code, with a search for lower electronic states, 2 runs (80 to 92 atoms): 45 to 72 s each on 16 vCPUs (AMD EPYC).", "RPBE single point on a slab in our DFT code, with a search for lower electronic states, 2 runs (80 to 92 atoms): 39 to 73 s each on 16 vCPUs (AMD EPYC, Intel Xeon).", "searches for saddles and their ends with a learned potential, and not DFT (92 atoms): 19 s on one shared H100.", "rev-vdW-DF2 force constants of an adsorbate by finite differences in our DFT code, 2 runs (92 atoms): 1,129 to 1,553 s each on 16 vCPUs (Intel Xeon)."]}